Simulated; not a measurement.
{"formula": "Nb3Fe7CoAl", "space_group": "P3m1", "property": "magnetic moments under pressure", "method": {"name": "r²SCAN, from cells of slightly less and more volume with the shape and atoms relaxed, at 0 K", "program": "dft", "known_error": "In our tests of r²SCAN on three strongly magnetic metals, the net moment's fall with pressure was within 12% of the measured one in two of them, but three times too small in YFe₂, and in 29 crystals whose d ln m/d ln V was 1 or more, another meta-GGA found no magnetic order in half, and typically differed by a factor of two in the rest."}, "notes": ["The remaining notes are on the crystal's structure and ground state.", "r²SCAN puts the magnetic metals Cr, Fe and Co too low in energy beside many of their compounds, so one that has been made can seem unstable, most of all where that element is among its competing phases.", "r²SCAN can give a metal moments that are too large, or that the real one lacks, and can choose the wrong order."], "values": {"log_moment_slope_with_log_volume": 1.21, "hydrostatic_bulk_modulus_GPa": 171}, "structure": {"cell": {"a": 4.851, "c": 7.863}, "sites": [["Nb", "1a", 0, 0, 0], ["Nb", "1a", 0, 0, 0.3849], ["Nb", "1b", "1/3", "2/3", 0.5056], ["Fe", "1c", "2/3", "1/3", 0.4416], ["Fe", "3d", 0.4971, 0.5029, 0.1897], ["Fe", "3d", 0.8349, 0.1651, 0.6955], ["Co", "1c", "2/3", "1/3", 0.9428], ["Al", "1b", "1/3", "2/3", 0.8817]], "relaxed_in": "r²SCAN", "starting_structure": "a calculated one, made by putting other elements into a structure from the Materials Project or the Crystallography Open Database and relaxing it with the learned potential PET-OMat"}, "ground_state": {"method": "r²SCAN", "program": "dft", "energy_above_hull_meV_per_atom": 64, "magnetic_order": "ferrimagnetic"}, "notes_on_the_results": {"notes": ["With 2% less and more volume (steps of 0.02 in ln V), and the shape and atoms relaxed, in the same magnetic order, the pressure changes by +3.59 and −3.26 GPa, which is a bulk modulus of 171 GPa. Each 1% of volume changes a by 0.34% and c by 0.33%.", "The integral of the spin density's size, which is 1.88 μB per atom, changes by −2.45% when squeezed and by +2.41% when stretched, so d ln m/d ln V is 1.21. The net moment changes by −0.233 and +0.245 μB per formula unit."]}, "run_times": {"this_property": ["r²SCAN relaxation in a fixed cell, 5 runs (12 atoms, 700 k-points, spin-polarised): from 37 s (2 steps) to 56 s (3 steps) on 16 vCPUs (AMD EPYC), summing to 3.8 min."]}}